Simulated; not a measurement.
{"formula": "Co2FeAl", "space_group": "Fm-3m", "property": "dilute substitutional solute", "of": {"solute": "Ba"}, "method": {"name": "r²SCAN supercell, relaxed in a fixed cell and corrected for its strain", "program": "dft", "known_error": "In pure non-magnetic metals, plain r²SCAN missed 22 measured heats of solution by 0.13 eV on average and up to 0.5, 32 changes of volume by 0.6 Å³ and up to 3.8, with transition metals' the worst, and 18 bindings with a vacancy by 0.07 eV and up to 0.2, and all three heats at saturation were 0.3 to 0.7 eV too high; no compound was checked; no magnet was checked in this functional."}, "notes": ["One atom of Ba took the place of one of Al or Fe or Co in a ferromagnetic supercell of 64 atoms that repeats every 9.8 Å, and the atoms were relaxed in the fixed cell. Each of three unlike sites was calculated.", "No site between the atoms was calculated. Each relaxation kept its starting symmetry, so a lower form with less would have been missed. Zero-point motion and the entropy of vibrations are left out.", "The remaining notes are on the crystal's structure and ground state.", "r²SCAN can give a metal moments that are too large, or that the real one lacks, and can choose the wrong order."], "caution": "Some of these results are doubtful; see the notes after them.", "structure": {"cell": {"a": 5.659}, "sites": [["Co", "8c", 0.25, 0.25, 0.25], ["Fe", "4a", 0, 0, 0], ["Al", "4b", 0.5, 0.5, 0.5]], "relaxed_in": "r²SCAN", "starting_structure": "a calculated one from the Materials Project"}, "values": {"replaces": "Al", "heat_of_solution_from_its_element_eV": 5.8, "chemical_potential_of_the_replaced_atom_for_that_heat_from_its_element_eV": -1.12, "heat_of_solution_at_saturation_eV": 5.8, "change_of_volume_Å3_per_solute_atom": 19.3}, "ground_state": {"method": "r²SCAN", "program": "dft", "energy_above_hull_meV_per_atom": 0, "magnetic_order": "ferromagnetic"}, "notes_on_the_results": {"notes": ["Its heat of solution on Al is 5.80 eV, counted from bcc Ba (space group Im-3m). That is for the growth of the host that favours the solute most, with a chemical potential, counted from the element at 0 K, of −1.12 eV for Al, in equilibrium with elemental Co and solid Fe₃Co₄Al from Alexandria. It would be 6.33 eV on Fe and 7.68 eV on Co, in the growth that favours each. So those differences aren't site preferences. In a growth in which the host is poorest in Al, the Ba prefers the site of Al to that of Fe by 0.57 eV. In a growth in which the host is poorest in Fe, the Ba prefers the site of Al to that of Fe by 0.48 eV. In a growth in which the host is poorest in Co, the Ba prefers the site of Al to that of Fe by 0.48 eV. None of the compounds of Ba that were calculated would form first in that growth, so the heat at saturation is the same. The higher that is, the less dissolves.", "Relaxing moves the nearest atoms: 8 Co by 0.06 Å outwards on average; 6 Fe by 0.13 Å outwards on average. By the cell's stress and the host's bulk modulus, each atom of Ba would swell the crystal by 19.3 Å³, or 170% of a mean atom's volume. For the fixed cell's strain, 0.21 eV has been taken off its energy there. For so large a misfit, larger cells changed the heats by up to 0.2 eV in our tests. The Ba has next to no moment. It changes the crystal's net moment by +4.60 μB."]}, "run_times": {"this_property": ["Choice of a supercell: 3 s on 16 vCPUs (Intel Xeon).", "r²SCAN single point, 3 runs (4 atoms, 3,456 k-points, spin-polarised): 8 to 10 s each on 4 vCPUs, summing to 27 s.", "r²SCAN single point, 3 runs (64 atoms, 6×6×6 k-mesh, spin-polarised): 76 s to 2.8 min each on 16 vCPUs (AMD EPYC), summing to 5.5 min.", "r²SCAN relaxation in a fixed cell, 6 runs (64 atoms, 3×3×3 k-mesh, spin-polarised): from 32 s (4 steps) to 88 s (6 steps) on 16 vCPUs (AMD EPYC), summing to 4.9 min.", "Together these used 2.8 vCPU-hours.", "Its runs, timed or not, include those on the perfect crystal, but not any shared ones behind its elements' energies and its competing phases."]}}